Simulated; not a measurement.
{"formula": "Ag2SbSe3", "space_group": "Cmc2_1", "property": "relaxed structure and formation energy", "method": {"name": "r²SCAN+rVV10", "program": "dft"}, "notes": ["The values with spin–orbit coupling rest on a further run, with no atom moved. All the others leave it out.", "The hull is built from a list of measured and predicted phases of these elements, in the same method. Most of those were relaxed by a learned potential and then loosely by DFT, which in a few left the potential's cell as it was.", "In our tests the cohesive energies of 22 transition metals missed by 0.4 eV per atom on average, and a compound carries its elements' errors in proportion.", "The states at the Fermi level are averaged over about 0.1 eV.", "A label such as Se1 counts that element's sites, in the structure's order.", "The formation energy is relative to fcc Ag, rhombohedral Sb and trigonal Se."], "structure": {"cell": {"a": 12.174, "b": 8.157, "c": 6.821}, "sites": [["Ag", "8b", 0.1725, 0.1623, 0], ["Sb", "4a", 0, 0.3154, 0.4675], ["Se", "4a", 0, 0.3007, 0.8431], ["Se", "8b", 0.1697, 0.1424, 0.3793]], "relaxed_in": "r²SCAN+rVV10", "before_relaxation": {"source": "a calculated one from the Alexandria database", "space_group": "Cmc2_1", "cell": {"a": 12.609, "b": 8.058, "c": 7.018}, "sites": [["Ag", "8b", 0.1719, 0.16, 0], ["Sb", "4a", 0, 0.3223, 0.476], ["Se", "4a", 0, 0.2969, 0.8463], ["Se", "8b", 0.1672, 0.1529, 0.3764]]}}, "values": {"formation_energy_eV_per_atom": -0.066, "energy_above_hull_meV_per_atom": 123, "cohesive_energy_eV_per_atom": 2.94, "band_gap_eV": 0.0, "states_at_fermi_level_per_eV_per_atom": 0.63, "unenhanced_sommerfeld_coefficient_mJ_per_K2_per_mol_of_atoms": 1.47, "density_g_per_cm3": 5.63, "volume_Å3_per_atom": 28.22, "magnetic_order": "none", "formation_energy_with_spin_orbit_eV_per_atom": -0.065, "band_gap_with_spin_orbit_eV": 0.0, "states_at_fermi_level_with_spin_orbit_per_eV_per_atom": 0.59, "dimensions_of_bonding": 3, "is_polar": true, "nearest_neighbours_Å": {"Sb–Se": 2.56, "Ag–Se": 2.59}, "neighbours": {"Ag": "4 Se at 2.59 to 2.63 Å [AgSe₄ tetrahedron, angles 101 to 119°]", "Sb": "4 Se (1 at 2.56, 2 at 2.57 and 1 at 3.24 Å) [SbSe₃ trigonal pyramid]", "Se1": "2 Sb at 2.56 and 3.24 Å and 2 Ag at 2.61 Å", "Se2": "1 Sb at 2.57 Å and 3 Ag (1 at 2.59, 1 at 2.62 and 1 at 2.63 Å)"}, "shortest_distances_of_other_pairs_Å": {"Ag–Sb": 4.0}, "lowest_mixture_of_other_formulas": [{"formula": "AgSbSe2", "space_group": "C2/c", "share_of_atoms": 0.667, "formation_energy_eV_per_atom": -0.231, "structure_is_by_analogy": true}, {"formula": "AgSe2", "space_group": "Pa-3", "share_of_atoms": 0.167, "formation_energy_eV_per_atom": -0.088, "structure_is_by_analogy": true}, {"formula": "Ag2Se", "space_group": "P2_12_12_1", "share_of_atoms": 0.167, "formation_energy_eV_per_atom": -0.125, "structure_is_from": "the Materials Project"}], "energy_above_that_mixture_meV_per_atom": 123}, "notes_on_the_results": {"notes": ["DFT reaches this structure both by itself and after a learned potential has taken the relaxation's first steps. No distortion of lower symmetry was looked for, except any that an order of spins or orbitals brings, so the crystal may be unstable against one.", "Through its 4 Se, Ag shares corners with 7 Ag (Ag–Se–Ag 105 to 118°) and 5 Sb. Through its 4 Se, Sb shares corners with 10 Ag and 2 Sb (Sb–Se–Sb 102°).", "Another structure of this formula, one from Alexandria in space group Pnma, lies 108 meV per atom below the crystal. That structure has a formation energy of −0.175 eV per atom and 22.5 Å³ per atom, and is listed with 24 atoms in its primitive cell. On its own mesh of k-points, that structure's gap is zero in r²SCAN+rVV10.", "No lower state came from starting with parallel or opposed spins."], "on_the_method": {"known_error": "On compounds with a large volume per atom in our tests, it missed measured formation enthalpies by 0.06 eV per atom and volumes by 1.7% on average. Its competing phases and elements may have used any of our builds. Put on one zero, their energies agreed within 0.13 meV per atom in nine of ten, but about one magnetic run in fifty ended in another state."}}, "run_times": {"relaxation_and_ground_state": ["The learned potential PET-MAD, first guess at the structure, which DFT may not use (12 atoms): 14 s on 4 vCPUs (Intel Xeon).", "r²SCAN+rVV10 single point, 4 runs (12 atoms): from 12 s (96 k-points, light settings) to 44 s (36 k-points, spin-polarised) on 4 vCPUs (AMD EPYC), summing to 95 s.", "r²SCAN+rVV10 single point, 10 runs: from 10 s (12 atoms, 90 k-points, spin-polarised, light settings) to 33 s (24 atoms, 48 k-points, spin-polarised, light settings) on 16 vCPUs, summing to 3.0 min.", "r²SCAN+rVV10 relaxation, 3 runs (12 atoms): from 13 s (48 k-points, 6 steps) to 33 s (120 k-points, 11 steps) on 16 vCPUs, summing to 74 s.", "r²SCAN+rVV10 single point with band energies (12 atoms, 144 k-points, bands at 133 k-points): 16 s on 16 vCPUs (AMD EPYC).", "r²SCAN+rVV10 single point with density of states (12 atoms, 64 k-points, 512-point k-mesh for the density of states): 14 s on 16 vCPUs (AMD EPYC).", "r²SCAN+rVV10+SOC single point with density of states (12 atoms, 64 k-points, 512-point k-mesh for the density of states): 55 s on 16 vCPUs (AMD EPYC).", "Together these used 97 vCPU-minutes."]}}